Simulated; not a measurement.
{"formula": "Na3Mg2TaO6", "space_group": "C2/m", "property": "spin–orbit splittings at the band edges", "method": {"name": "r²SCAN with spin–orbit coupling", "program": "dft", "known_error": "In our tests on 11 semiconductors with no atom heavier than tellurium, r²SCAN's split-off energies were typically 5% under the measured ones (in Carrier and Wei, arXiv:cond-mat/0403409), while its gaps are usually too narrow, and its spin splittings have had only one test against measurement (Sakano et al., arXiv:1205.3005)."}, "notes": ["The bands, and so the gap, were made self-consistent with spin–orbit coupling, with no atom moved.", "The crystal has an inversion, which with time reversal keeps every level twofold, so no band's spins are split.", "Coordinates of k are in the reciprocal axes of the conventional cell.", "The remaining notes are on the crystal's structure and ground state.", "In a wide-gap oxide of Ti, V, Nb, Ta, Mo or W, the gap in r²SCAN is typically 0 to 15% below the measured edge of absorption, by our tests."], "values": {"r²SCAN_gap_without_the_coupling_eV": 4.99, "r²SCAN_gap_with_the_coupling_eV": 4.91, "valence_top_at": "Γ", "conduction_bottom_at": "zone-boundary point k = (0, 1, 0)", "valence_spin_splitting_meV": 0, "valence_spin_splitting_coefficient_α_eV_Å": 0, "conduction_spin_splitting_meV": 0, "conduction_spin_splitting_coefficient_α_eV_Å": 0}, "structure": {"cell": {"a": 5.314, "b": 9.2, "c": 5.648, "beta": 108.27}, "sites": [["Na", "2a", 0, 0, 0], ["Na", "4g", 0, 0.3275, 0], ["Mg", "4h", 0, 0.1663, 0.5], ["Ta", "2d", 0, 0.5, 0.5], ["O", "4i", 0.2513, 0, 0.7032], ["O", "8j", 0.2263, 0.3415, 0.7037]], "relaxed_in": "r²SCAN", "starting_structure": "a calculated one from the Alexandria database"}, "ground_state": {"method": "r²SCAN", "program": "dft", "energy_above_hull_meV_per_atom": 7, "magnetic_order": "none"}, "notes_on_the_results": {"notes": ["Without the coupling, neither edge is a threefold level that lies clear of the other bands, so no split-off energy is given."]}, "run_times": {"this_property": ["r²SCAN+SOC single point with band energies (12 atoms, 84 k-points, with a search for the band edges over many further k-points): 19 s on 16 vCPUs (Intel Xeon)."]}}